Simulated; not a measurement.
{"formula": "CeNiC2", "space_group": "Amm2", "property": "relaxed structure and formation energy", "method": {"name": "r²SCAN", "program": "dft", "known_error": "On alloys and other crystals with few anions or none in our tests, it missed measured formation enthalpies by 0.05 eV per atom and volumes by 1.5% on average."}, "notes": ["A learned potential took the relaxation's first steps, and DFT finished it. No distortion of lower symmetry was looked for, except any that an order of spins or orbitals brings, so the crystal may be unstable against one.", "The hull is built from a list of measured and predicted phases of these elements, in the same method. Most of those were relaxed by a learned potential and then loosely by DFT, which in a few left the potential's cell as it was.", "In our tests the cohesive energies of 22 transition metals missed by 0.4 eV per atom on average, and a compound carries its elements' errors in proportion.", "The states at the Fermi level are averaged over about 0.1 eV.", "The formation energy is relative to fcc Ce, ferromagnetic fcc Ni and graphite.", "r²SCAN leaves the 4f electron of trivalent Ce at the Fermi level, which can make an insulator a metal. A partly filled 4f shell has several states in r²SCAN, and a calculation can end in one that is up to 0.1 eV per atom above the lowest.", "r²SCAN can give a metal moments that are too large, or that the real one lacks, and can choose the wrong order.", "The moment on Ce is the spin alone, without the orbital moment, which opposes the spin and is usually larger."], "caution": "Some of these results are doubtful; see the notes after them.", "values": {"formation_energy_eV_per_atom": -0.338, "energy_above_hull_meV_per_atom": 0, "cohesive_energy_eV_per_atom": 6.3, "band_gap_eV": 0.0, "states_at_fermi_level_per_eV_per_atom": 0.45, "unenhanced_sommerfeld_coefficient_mJ_per_K2_per_mol_of_atoms": 1.07, "density_g_per_cm3": 7.02, "volume_Å3_per_atom": 13.18, "magnetic_order": "antiferromagnetic", "kind_of_order_is_decided_in_this_method": false, "net_moment_μB_per_formula_unit": 0.0, "dimensions_of_bonding": 3, "is_polar": true, "nearest_neighbours_Å": {"C–C": 1.37, "Ni–C": 1.94, "Ce–C": 2.73}, "neighbours": {"Ce": "8 C (4 at 2.73 and 4 at 2.78 Å), 6 Ni (4 at 3.04 and 2 at 3.07 Å) and 6 Ce (4 at 3.77 and 2 at 3.87 Å)", "Ni": "4 C (2 at 1.94 and 2 at 1.99 Å) and 6 Ce (4 at 3.04 and 2 at 3.07 Å)", "C": "1 C at 1.37 Å, 2 Ni at 1.94 and 1.99 Å and 4 Ce (2 at 2.73 and 2 at 2.78 Å)"}, "shortest_distances_of_other_pairs_Å": {"Ni–Ni": 3.77}, "lowest_mixture_of_other_formulas": [{"formula": "Ce2Ni5C3", "space_group": "P4/mbm", "share_of_atoms": 0.5, "formation_energy_eV_per_atom": -0.307, "structure_is_from": "the Materials Project"}, {"formula": "Ce2C3", "space_group": "I-43d", "share_of_atoms": 0.375, "formation_energy_eV_per_atom": -0.37, "structure_is_from": "the Materials Project"}, {"formula": "C", "share_of_atoms": 0.125}], "energy_above_that_mixture_meV_per_atom": -46}, "structure": {"cell": {"a": 3.87, "b": 4.506, "c": 6.047}, "sites": [["Ce", "2a", 0, 0, 0], ["Ni", "2b", 0.5, 0, 0.3943], ["C", "4e", 0.5, 0.1524, 0.7036]], "relaxed_in": "r²SCAN", "before_relaxation": {"source": "a calculated one from the Materials Project", "space_group": "Amm2", "cell": {"a": 3.863, "b": 4.509, "c": 6.059}, "sites": [["Ce", "2a", 0, 0, 0], ["Ni", "2b", 0.5, 0, 0.3945], ["C", "4e", 0.5, 0.1526, 0.7037]]}}, "measured": ["The measured Néel temperature of its Ce atoms is about 20 K, by muon spin relaxation, on a powder (Bhattacharyya et al., arXiv:1403.2859, 2014).", "The measured Weiss temperature is −26 K, from the magnetic susceptibility, on a polycrystal (Kolincio et al., arXiv:1706.00717, 2017)."], "notes_on_the_results": {"notes": ["Through its 8 C, Ce shares faces with 2 Ce, edges with 4 Ce and 8 Ni, and corners with 8 Ce. Through its 4 C, Ni shares edges with 8 Ce, and corners with 4 Ni (Ni–C–Ni 147°).", "Learned potentials relaxed some other structures of this formula and put them higher, and DFT didn't calculate them, so one may still be lower. The nearest is in space group Cc, and is estimated to lie about 15 meV per atom higher.", "The relaxed crystal is itself among the listed phases, one from the Materials Project, and the Materials Project or the COD lists a sample in its space group.", "The magnetic order is undecided, since the states that were compared may fill their orbitals differently."]}, "run_times": {"relaxation_and_ground_state": ["r²SCAN single point, 10 runs: from 13 s (4 atoms, 810 k-points, light settings) to 1.8 min (8 atoms, 504 k-points, spin-polarised, light settings) on 4 vCPUs (AMD EPYC), summing to 8.4 min.", "r²SCAN single point, 6 runs (spin-polarised): from 27 s (8 atoms, 512 k-points, light settings) to 1.9 min (16 atoms, 252 k-points, light settings) on 16 vCPUs (AMD EPYC), summing to 5.1 min.", "r²SCAN relaxation (4 atoms, 672 k-points, spin-polarised, 7 steps): 2.9 min on 4 vCPUs (AMD EPYC).", "r²SCAN relaxation, 2 runs (spin-polarised): 43 s (8 atoms, 360 k-points, 6 steps) and 5.2 min (4 atoms, 4,032 k-points, 10 steps) on 16 vCPUs (AMD EPYC).", "r²SCAN single point with band energies (8 atoms, 1,008 k-points, bands at 348 k-points, spin-polarised): 59 s on 16 vCPUs (Intel Xeon).", "Together these used 3.9 vCPU-hours."]}}